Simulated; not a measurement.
{"formula": "Co2SeS3", "space_group": "P-3m1", "property": "Bader charges", "method": {"name": "r²SCAN+rVV10, with Bader's analysis of the density", "program": "our DFT code", "known_error": "In our tests on over 100 crystals, our DFT code's and VASP's mean charges of an element differed by 0.01 e in the median, and by about 0.3 e at most, in perchlorates, where our DFT code's match a calculation with all the electrons."}, "notes": ["Sites are numbered by element in the order of the structure's list, and are given only where an element's atoms differ by 0.05 e or more.", "A Bader charge is not an oxidation state: in a salt it's usually smaller, and in an alloy it also counts how the atoms share the space.", "Our own script averages the atoms' charges, and gives any maximum of the density on a bond between two like atoms of a non-metal or metalloid to those atoms.", "Electrons between the atoms, as in an electride, count as an atom's unless the density has a maximum there."], "caution": "The crystal's structure or ground state is in some doubt; see the notes after the results.", "values": {"mean_charges_e": {"Co": 0.69, "Se": -0.12, "S": -0.42}, "charges_of_unlike_sites_e": {"Co1": 0.75, "Co2": 0.67}, "mean_basin_volumes_Å3": {"Co": 9.2, "Se": 20.0, "S": 18.4}}, "structure": {"cell": {"a": 6.645, "c": 4.902}, "sites": [["Co", "1a", 0, 0, 0], ["Co", "3e", 0.5, 0, 0], ["Se", "2d", "1/3", "2/3", 0.276], ["S", "6i", 0.1676, 0.8324, 0.7671]], "relaxed_in": "r²SCAN+rVV10", "starting_structure": "a calculated one from the Alexandria database"}, "ground_state": {"method": "r²SCAN+rVV10", "program": "our DFT code", "energy_above_hull_meV_per_atom": 116, "magnetic_order": "none"}, "notes_on_the_results": {"notes": ["The remaining notes are on the crystal's structure and ground state.", "The crystal's relaxation moved far from the starting structure.", "The crystal's relaxation began in space group C2/m with 12 atoms in the primitive cell, and ended within 0.03 Å of the higher symmetry of space group P-3m1."]}, "run_times": {"this_property": ["Our DFT code, r²SCAN+rVV10 single point with Bader charges (12 atoms, 480 k-points): 24 s on 16 vCPUs (AMD EPYC)."]}}